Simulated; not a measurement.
{"material": "amorphous Si₇₃Ca₂₇ oxide", "family": "silicate glasses and oxynitrides", "design": {"base": "Si", "second": "Ca", "second_percent": 27, "third": null, "third_percent": 0, "fourth": null, "fourth_percent": 0, "nitrogen": 0}, "nominal_atomic_percent": {"Ca": 9.89, "O": 63.37, "Si": 26.74}, "method": "One cell of this glass, which learned potentials quenched from the melt and DFT then relaxed. One cell's values scatter about the glass's. Springs kept the hot anions from pairing. So fast a quench leaves more disorder than a real glass has, and the composition may really crystallise or unmix. VASP then calculated the cells in r²SCAN+rVV10 at one k-point, without spin. A cell counts as relaxed if no force is over 0.15 eV/Å. A learned potential proposes how the ions follow a strain or a field, and directions in which it slides are pinned. That can leave one cell's modulus a fifth too high. The moduli are Voigt's averages, an upper bound. Neighbours are counted within 1.32 times the cation's usual distance to its three nearest anions, and their means are over the cations. The mean bond length averages each kind of bond's median. The formation energy is from the elements' crystals and molecules, whose runs had their own cutoff and k-meshes, with no correction. The electrons' responses are plain r²SCAN's. The spectrum is of independent electrons on a finer mesh, with the empty bands raised by HSE06's shift. Tauc's line is fitted where α is 30,000 to 200,000 per cm, and no gap is given where it ends well below the cells' lowest transitions. The index is at 633 nm, from ε∞ in a finite field, with that spectrum's dispersion.", "check_against_measurements": {"summary": "Against measurements on dense films and bulk glasses of oxides and oxynitrides, this method's mean error, and its root-mean-square error in a change, were: density 1% low and 5% (45 cases); Young's modulus 18% low and 21% (29 cases); index 1% high and 3% (34 cases); dielectric constant κ 3% low and 37% (76 cases); Tauc gap 13% low and 23% (31 cases, and 1 with no value). Over amorphous materials of all sorts, they were 1% high and 2% for 50 bond lengths, and 1% high and 13% for 53 coordination numbers. No formation energy or thermal conductivity was compared.", "properties": {"density": {"bar": "met", "least_change_taken_as_resolved": "12%"}, "Young's modulus": {"bar": "missed, with an error in a change of 21% (23% among films), against a bar of 11% and 64% for predicting no change", "least_change_taken_as_resolved": "26%"}, "refractive index": {"bar": "missed, with an error in a change of 4.1% among films, against a bar of 3.5% and 19% for predicting no change", "least_change_taken_as_resolved": "7%"}, "dielectric constant κ": {"bar": "missed, with an error in a change of 37% (45% among films), against a bar of 15% and 90% for predicting no change", "least_change_taken_as_resolved": "57%"}, "Tauc gap": {"bar": "missed, with an error in a change of 23%, against a bar of 9% and 39% for predicting no change", "least_change_taken_as_resolved": "26%"}, "mean bond length": {"bar": "missed, with an error in a change of 2.7% among films, against a bar of 2% and 22% for predicting no change", "least_change_taken_as_resolved": "4%"}, "mean coordination number": {"bar": "missed, with an error in a change of 13% (15% among films), against a bar of 10% and 69% for predicting no change", "least_change_taken_as_resolved": "17%"}}}, "atoms_in_the_cell": {"Ca": 10, "O": 64, "Si": 27}, "density_g_per_cm3": 2.603, "youngs_modulus_gpa": 62.717, "mean_coordination": 4.486, "mean_bond_length_angstrom": 1.893, "formation_energy_ev_per_atom": -3.08, "bulk_modulus_gpa": 51.864, "shear_modulus_gpa": 24.151, "failures": [], "structure_from_the_learned_potential": {"cubic_cell_side_angstrom": 11.201, "positions_angstrom": {"Ca": [[5.171, 10.878, 9.873], [8.341, 1.375, 5.767], [5.96, 5.145, 2.142], [4.263, 2.038, 4.47], [0.615, 2.606, 3.766], [5.635, 2.926, 7.465], [11.057, 7.803, 8.476], [2.338, 4.647, 1.554], [2.079, 0.077, 7.346], [8.079, 8.573, 0.505]], "O": [[5.995, 5.507, 6.978], [0.211, 5.409, 8.549], [9.597, 5.419, 4.401], [10.122, 6.666, 6.639], [5.936, 1.035, 5.957], [9.785, 7.96, 4.312], [8.345, 2.087, 10.26], [1.335, 4.458, 6.044], [7.165, 9.698, 9.983], [7.645, 4.163, 5.51], [10.397, 3.052, 9.16], [7.501, 10.364, 5.076], [9.046, 9.338, 8.166], [4.922, 9.873, 0.971], [6.513, 1.3, 0.736], [0.891, 0.497, 3.734], [0.391, 9.147, 2.967], [1.074, 0.687, 10.905], [4.758, 8.463, 10.111], [4.255, 5.05, 0.542], [1.484, 2.588, 1.608], [5.873, 1.684, 9.4], [5.736, 5.864, 9.56], [1.038, 6.928, 4.082], [3.127, 0.156, 5.342], [10.653, 10.981, 1.544], [0.291, 10.062, 8.05], [4.33, 7.367, 7.86], [1.211, 6.632, 0.392], [3.304, 7.884, 0.919], [5.786, 5.573, 4.209], [6.056, 7.383, 1.033], [4.16, 3.893, 9.303], [2.521, 8.73, 5.486], [5.912, 2.935, 2.816], [3.597, 9.632, 3.288], [3.286, 2.045, 10.916], [6.986, 7.686, 8.191], [7.631, 0.891, 3.167], [5.025, 9.609, 5.495], [10.185, 4.236, 6.625], [9.683, 10.798, 3.98], [2.278, 7.884, 9.574], [1.611, 3.781, 10.035], [8.014, 2.683, 7.67], [1.075, 9.298, 0.189], [2.71, 1.926, 8.292], [5.109, 0.505, 2.83], [9.954, 7.443, 10.681], [9.678, 2.716, 4.573], [10.494, 6.798, 2.018], [7.869, 9.498, 2.429], [10.686, 4.902, 11.111], [6.359, 3.776, 10.946], [3.954, 3.604, 6.025], [6.591, 10.231, 7.526], [2.599, 3.865, 3.816], [7.691, 6.85, 5.537], [9.578, 0.779, 8.153], [10.137, 10.448, 10.28], [3.204, 6.109, 5.191], [2.873, 0.246, 1.509], [1.249, 6.832, 6.77], [3.555, 9.955, 8.417]], "Si": [[5.763, 6.625, 8.132], [9.282, 4.075, 5.289], [7.433, 9.218, 8.492], [9.037, 2.232, 8.79], [6.162, 10.629, 5.993], [2.029, 7.191, 5.39], [10.098, 10.529, 8.643], [0.091, 4.256, 9.708], [6.768, 2.215, 10.603], [4.099, 10.639, 2.151], [3.675, 8.447, 8.875], [4.856, 8.265, 0.531], [6.697, 5.536, 5.469], [0.141, 10.644, 0.14], [1.991, 7.995, 11.192], [0.18, 5.397, 6.857], [10.761, 6.467, 0.426], [5.066, 4.669, 10.425], [2.842, 4.509, 5.312], [6.363, 1.497, 2.349], [2.127, 1.449, 0.706], [11.066, 10.695, 3.117], [9.266, 6.782, 5.269], [3.527, 9.882, 4.906], [8.129, 10.549, 3.545], [11.029, 7.691, 3.306], [2.891, 2.857, 9.529]]}}, "structure_relaxed_by_dft": {"cubic_cell_side_angstrom": 11.167, "positions_angstrom": {"Ca": [[5.135, 10.862, 9.853], [8.38, 1.293, 5.788], [5.997, 5.128, 2.12], [4.255, 2.041, 4.45], [0.601, 2.625, 3.743], [5.652, 2.928, 7.417], [11.013, 7.775, 8.448], [2.36, 4.655, 1.582], [2.062, 0.084, 7.309], [8.079, 8.562, 0.498]], "O": [[5.959, 5.496, 6.944], [0.223, 5.391, 8.538], [9.568, 5.395, 4.4], [10.06, 6.637, 6.645], [5.924, 1.04, 5.916], [9.762, 7.945, 4.32], [8.336, 2.075, 10.23], [1.331, 4.435, 6.034], [7.134, 9.679, 9.965], [7.595, 4.161, 5.487], [10.395, 3.025, 9.134], [7.474, 10.313, 5.066], [9.003, 9.317, 8.127], [4.928, 9.833, 0.973], [6.481, 1.286, 0.721], [0.891, 0.52, 3.726], [0.394, 9.126, 2.959], [1.06, 0.699, 10.867], [4.736, 8.441, 10.073], [4.26, 5.04, 0.548], [1.51, 2.591, 1.602], [5.865, 1.68, 9.347], [5.723, 5.863, 9.528], [1.039, 6.893, 4.053], [3.122, 0.167, 5.316], [10.602, 10.955, 1.546], [0.293, 10.019, 8.014], [4.285, 7.342, 7.822], [1.205, 6.606, 0.421], [3.307, 7.851, 0.922], [5.73, 5.567, 4.173], [6.071, 7.348, 1.011], [4.159, 3.885, 9.267], [2.486, 8.716, 5.479], [5.899, 2.93, 2.799], [3.583, 9.581, 3.277], [3.304, 2.013, 10.867], [6.946, 7.679, 8.143], [7.616, 0.869, 3.14], [5.0, 9.565, 5.489], [10.144, 4.214, 6.619], [9.657, 10.758, 3.995], [2.257, 7.85, 9.554], [1.626, 3.766, 10.03], [8.005, 2.682, 7.636], [1.065, 9.272, 0.201], [2.688, 1.927, 8.25], [5.087, 0.502, 2.823], [9.934, 7.426, 10.631], [9.633, 2.686, 4.58], [10.427, 6.785, 2.016], [7.855, 9.43, 2.435], [10.641, 4.88, 11.083], [6.36, 3.769, 10.904], [3.956, 3.594, 6.015], [6.557, 10.23, 7.513], [2.591, 3.862, 3.809], [7.644, 6.843, 5.496], [9.553, 0.777, 8.108], [10.096, 10.416, 10.242], [3.198, 6.098, 5.195], [2.856, 0.218, 1.489], [1.22, 6.816, 6.746], [3.525, 9.936, 8.392]], "Si": [[5.727, 6.614, 8.096], [9.231, 4.051, 5.29], [7.393, 9.202, 8.468], [9.027, 2.23, 8.761], [6.132, 10.598, 5.973], [2.014, 7.172, 5.373], [10.065, 10.492, 8.606], [0.107, 4.236, 9.691], [6.754, 2.204, 10.559], [4.086, 10.593, 2.144], [3.644, 8.422, 8.845], [4.86, 8.23, 0.525], [6.646, 5.533, 5.433], [0.132, 10.618, 0.141], [1.984, 7.969, 0.006], [0.175, 5.374, 6.846], [10.72, 6.444, 0.429], [5.064, 4.662, 10.388], [2.84, 4.498, 5.307], [6.345, 1.484, 2.336], [2.133, 1.442, 0.697], [11.033, 10.673, 3.116], [9.224, 6.765, 5.264], [3.507, 9.848, 4.889], [8.106, 10.496, 3.539], [10.991, 7.672, 3.299], [2.898, 2.846, 9.494]]}}, "run_times": ["melt and quench on the learned potential PET-MAD-S 1.6 (with VASP's single points, to correct its pressure), 6 runs (101 atoms): 3,902 to 9,872 s each on 4 vCPUs (AMD EPYC, Intel Xeon).", "r²SCAN+rVV10 relaxation in VASP, 6 runs (101 atoms): 235 to 771 s each on 16 vCPUs (AMD EPYC, Intel Xeon).", "r²SCAN response to a field in VASP, 4 runs (101 atoms): 751 to 2,010 s each on 16 vCPUs (AMD EPYC, Intel Xeon).", "r²SCAN+rVV10 force constants in VASP, 4 runs (101 atoms): 552 to 826 s each on 16 vCPUs (AMD EPYC).", "r²SCAN+rVV10 elastic constants in VASP, 6 runs (101 atoms): 767 to 1,436 s each on 16 vCPUs (AMD EPYC, Intel Xeon).", "HSE06 levels in VASP, 4 runs (101 atoms): 152 to 303 s each on 16 vCPUs (AMD EPYC, Intel Xeon).", "r²SCAN optical spectrum in VASP, 4 runs (101 atoms): 386 to 849 s each on 16 vCPUs (AMD EPYC, Intel Xeon).", "r²SCAN response to a field in VASP (again, by damped steps, as the Born charges had missed their sum rule), 2 runs (101 atoms): 1,971 to 3,770 s each on 16 vCPUs (AMD EPYC)."]}